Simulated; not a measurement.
{"formula": "Zr2TiPd", "space_group": "P4/mmm", "property": "electric field gradients and quadrupole couplings", "method": {"name": "r²SCAN", "program": "our DFT code", "known_error": "In our tests on 74 crystals, none a known magnet or with a U, 83 quadrupole couplings lay typically 10% from the measured ones, but small ones can be far off, and in four salts with nearly degenerate d orbitals Fe's Mössbauer splittings were mostly 1.6 to 3 times too large."}, "notes": ["The gradients are for atoms at rest. Vzz is the tensor's principal value of largest size. A coupling is the size of eQVzz/h, for the isotope's tabulated quadrupole moment Q (Stone, IAEA, INDC(NDS)-0833, 2021).", "The gradient at Pd is what is left of large parts that cancel. In our repeats of gradients over 0.3 × 10²¹ V/m² that passed our other checks, our DFT code's and VASP's sizes differed by over a quarter at 3 of 36 sites of Pd and 12 of 55 of Pt.", "The gradients are those of the magnetic state, whose order, uneven filling of the orbitals or slight distortion can give a site a gradient or an asymmetry that the structure's symmetry forbids. Where it makes a site's atoms differ, the largest is given. An NQR line leaves out the hyperfine field of that order, which would split it."], "caution": "Some of these results are doubtful; see the notes after them.", "values": {"sites": {"Zr": {"Vzz_1e21_V_per_m2": 0.8, "asymmetry": 0.0, "isotope": "91Zr", "quadrupole_coupling_size_MHz": 3.4, "highest_NQR_line_MHz": 1.02}, "Ti": {"Vzz_1e21_V_per_m2": 4.68, "asymmetry": 0.0, "Vzz_axis": "along c", "isotope": "49Ti", "quadrupole_coupling_size_MHz": 27.9, "highest_NQR_line_MHz": 5.99}, "Pd": {"Vzz_1e21_V_per_m2": -9.55, "asymmetry": 0.0, "isotope": "105Pd", "quadrupole_coupling_size_MHz": 152, "highest_NQR_line_MHz": 45.7}}}, "structure": {"cell": {"a": 3.363, "c": 6.844}, "sites": [["Zr", "2g", 0, 0, 0.2555], ["Ti", "1c", 0.5, 0.5, 0], ["Pd", "1d", 0.5, 0.5, 0.5]], "relaxed_in": "r²SCAN", "starting_structure": "a calculated one from the Alexandria database"}, "ground_state": {"method": "r²SCAN", "program": "our DFT code", "energy_above_hull_meV_per_atom": 27, "magnetic_order": "antiferromagnetic"}, "notes_on_the_results": {"notes": ["At Zr and Pd, a coarser mesh of k-points may change the gradient by up to a quarter, or by 0.04 × 10²¹ V/m² where it is small.", "The remaining notes are on the crystal's structure and ground state.", "Only some starts reach its moments, and DFT often gives such a metal moments that the real one lacks, so this one's may not be real."]}, "run_times": {"this_property": ["Our DFT code, r²SCAN single point with electric field gradients, 2 runs (8 atoms, spin-polarised): 22 s (1,210 k-points) and 35 s (2,592 k-points) on 16 vCPUs (AMD EPYC)."]}}